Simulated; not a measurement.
{"formula": "LiCaAs", "space_group": "Pnma", "property": "Bader charges", "method": {"name": "r²SCAN, with Bader's analysis of the density", "program": "our DFT code", "known_error": "In our tests on over 100 crystals, our DFT code's and VASP's mean charges of an element differed by 0.01 e in the median, and by about 0.3 e at most, in perchlorates, where our DFT code's match a calculation with all the electrons."}, "notes": ["A Bader charge is not an oxidation state: in a salt it's usually smaller, and in an alloy it also counts how the atoms share the space.", "Our own script averages the atoms' charges, and gives any maximum of the density on a bond between two like atoms of a non-metal or metalloid to those atoms.", "The remaining notes are on the crystal's structure and ground state.", "The gap in r²SCAN is typically 20 to 30% too narrow, by our tests."], "values": {"mean_charges_e": {"Li": 0.85, "Ca": 1.4, "As": -2.25}, "mean_basin_volumes_Å3": {"Li": 3.7, "Ca": 14.7, "As": 43.1}}, "structure": {"cell": {"a": 7.225, "b": 4.301, "c": 7.905}, "sites": [["Li", "4c", 0.1468, 0.25, 0.0679], ["Ca", "4c", 0.0153, 0.25, 0.6968], ["As", "4c", 0.268, 0.25, 0.3966]], "relaxed_in": "r²SCAN", "starting_structure": "a calculated one from the Materials Project"}, "ground_state": {"method": "r²SCAN", "program": "our DFT code", "energy_above_hull_meV_per_atom": 0, "magnetic_order": "none"}, "run_times": {"this_property": ["Our DFT code, r²SCAN single point with Bader charges (12 atoms, 160 k-points): 20 s on 4 vCPUs (AMD EPYC)."]}}